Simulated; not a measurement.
{"formula": "Sc3ZrCu4", "space_group": "P4/mmm", "property": "Bader charges", "method": {"name": "r²SCAN, with Bader's analysis of the density", "program": "our DFT code", "known_error": "In our tests on over 100 crystals, our DFT code's and VASP's mean charges of an element differed by 0.01 e in the median, and by about 0.3 e at most, in perchlorates, where our DFT code's match a calculation with all the electrons."}, "notes": ["Sites are numbered by element in the order of the structure's list, and are given only where an element's atoms differ by 0.05 e or more.", "A Bader charge is not an oxidation state: in a salt it's usually smaller, and in an alloy it also counts how the atoms share the space.", "Our own script averages the atoms' charges, and gives any maximum of the density on a bond between two like atoms of a non-metal or metalloid to those atoms.", "Electrons between the atoms, as in an electride, count as an atom's unless the density has a maximum there.", "The remaining notes are on the crystal's structure and ground state.", "r²SCAN can give a metal moments that are too large, or that the real one lacks, and can choose the wrong order."], "caution": "The crystal's structure or ground state is in some doubt; see the notes after the results.", "structure": {"cell": {"a": 3.235, "c": 13.03}, "sites": [["Sc", "1a", 0, 0, 0], ["Sc", "2g", 0, 0, 0.2481], ["Zr", "1b", 0, 0, 0.5], ["Cu", "2h", 0.5, 0.5, 0.1237], ["Cu", "2h", 0.5, 0.5, 0.3717]], "relaxed_in": "r²SCAN", "starting_structure": "a calculated one from the Alexandria database"}, "values": {"mean_charges_e": {"Sc": 1.49, "Zr": 1.25, "Cu": -1.43}, "charges_of_unlike_sites_e": {"Cu1": -1.5, "Cu2": -1.36}, "mean_basin_volumes_Å3": {"Sc": 11.6, "Zr": 16.0, "Cu": 21.4}}, "ground_state": {"method": "r²SCAN", "program": "our DFT code", "energy_above_hull_meV_per_atom": 17, "magnetic_order": "ferromagnetic", "kind_of_order_is_decided_in_this_method": false}, "notes_on_the_results": {"notes": ["The remaining notes are on the crystal's structure and ground state.", "The magnetic order is undecided, since the lowest states are too close to rank with confidence."]}, "run_times": {"this_property": ["Our DFT code, r²SCAN single point with Bader charges (8 atoms, 676 k-points, spin-polarised): 82 s on 4 vCPUs (AMD EPYC)."]}}